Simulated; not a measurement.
{"formula": "CaPdZnSi2", "space_group": "I-4m2", "property": "Bader charges", "method": {"name": "r²SCAN, with Bader's analysis of the density", "program": "our DFT code", "known_error": "In our tests on over 100 crystals, our DFT code's and VASP's mean charges of an element differed by 0.01 e in the median, and by about 0.3 e at most, in perchlorates, where our DFT code's match a calculation with all the electrons."}, "notes": ["A Bader charge is not an oxidation state: in a salt it's usually smaller, and in an alloy it also counts how the atoms share the space.", "Our own script averages the atoms' charges, and gives any maximum of the density on a bond between two like atoms of a non-metal or metalloid to those atoms.", "Electrons between the atoms, as in an electride, count as an atom's unless the density has a maximum there."], "structure": {"cell": {"a": 4.109, "c": 10.266}, "sites": [["Ca", "2a", 0, 0, 0], ["Pd", "2c", 0, 0.5, 0.25], ["Zn", "2d", 0, 0.5, 0.75], ["Si", "4e", 0, 0, 0.3859]], "relaxed_in": "r²SCAN", "starting_structure": "a calculated one from the Open Quantum Materials Database"}, "values": {"mean_charges_e": {"Ca": 1.39, "Pd": -0.84, "Zn": 0.15, "Si": -0.35}, "mean_basin_volumes_Å3": {"Ca": 13.2, "Pd": 20.8, "Zn": 14.5, "Si": 19.1}}, "ground_state": {"method": "r²SCAN", "program": "our DFT code", "energy_above_hull_meV_per_atom": 0, "magnetic_order": "none"}, "run_times": {"this_property": ["Our DFT code, r²SCAN single point with Bader charges (5 atoms, 972 k-points): 17 s on 4 vCPUs (AMD EPYC)."]}}